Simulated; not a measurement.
{"formula": "Ti2InSb3", "space_group": "P-4m2", "property": "relaxed structure and formation energy", "method": {"name": "r²SCAN", "program": "dft", "known_error": "On compounds other than oxides and halides in our tests, it missed measured formation enthalpies by 0.06 eV per atom and volumes by 1.6% on average. Its competing phases and elements may have used any of our builds. Put on one zero, their energies agreed within 0.13 meV per atom in nine of ten, but about one magnetic run in fifty ended in another state."}, "notes": ["A learned potential took the relaxation's first steps, and DFT finished it. No distortion of lower symmetry was looked for, except any that an order of spins or orbitals brings, so the crystal may be unstable against one.", "The values with spin–orbit coupling rest on a further run, with no atom moved and the spins started along c. All the others leave it out.", "The hull is built from a list of measured and predicted phases of these elements, in the same method. Most of those were relaxed by a learned potential and then loosely by DFT, which in a few left the potential's cell as it was.", "In our tests the cohesive energies of 22 transition metals missed by 0.4 eV per atom on average, and a compound carries its elements' errors in proportion.", "The states at the Fermi level are averaged over about 0.1 eV.", "A label such as Sb1 counts that element's sites, in the structure's order.", "The formation energy is relative to ω-Ti (lower in r²SCAN than its usual form), tetragonal In and rhombohedral Sb.", "Our list of phases has no other structure of this formula, so none was compared."], "caution": "Some of these results are doubtful; see the notes after them.", "values": {"formation_energy_eV_per_atom": -0.298, "energy_above_hull_meV_per_atom": 164, "cohesive_energy_eV_per_atom": 3.53, "band_gap_eV": 0.0, "states_at_fermi_level_per_eV_per_atom": 0.26, "unenhanced_sommerfeld_coefficient_mJ_per_K2_per_mol_of_atoms": 0.62, "density_g_per_cm3": 7.26, "volume_Å3_per_atom": 21.95, "magnetic_order": "antiferromagnetic", "kind_of_order_is_decided_in_this_method": true, "net_moment_μB_per_formula_unit": 0.0, "formation_energy_with_spin_orbit_eV_per_atom": -0.299, "band_gap_with_spin_orbit_eV": 0.0, "states_at_fermi_level_with_spin_orbit_per_eV_per_atom": 0.23, "dimensions_of_bonding": 3, "is_polar": false, "nearest_neighbours_Å": {"In–Sb": 2.81, "Ti–Sb": 2.93}, "neighbours": {"Ti": "7 Sb (1 at 2.93, 4 at 2.96 and 2 at 2.99 Å) and 2 In at 2.99 Å", "In": "4 Sb at 2.81 Å and 4 Ti at 2.99 Å", "Sb1": "4 In at 2.81 Å and 4 Ti at 2.99 Å", "Sb2": "5 Ti (1 at 2.93 and 4 at 2.96 Å) and 4 Sb at 3.43 Å"}, "shortest_distances_of_other_pairs_Å": {"Ti–Ti": 3.97, "In–In": 3.97}, "lowest_mixture_of_other_formulas": [{"formula": "TiSb", "space_group": "P6_3/mmc", "share_of_atoms": 0.667, "formation_energy_eV_per_atom": -0.567, "structure_is_from": "the Materials Project"}, {"formula": "InSb", "space_group": "F-43m", "share_of_atoms": 0.333, "formation_energy_eV_per_atom": -0.249, "structure_is_from": "the Materials Project"}], "energy_above_that_mixture_meV_per_atom": 164}, "structure": {"cell": {"a": 3.969, "c": 8.361}, "sites": [["Ti", "2g", 0, 0.5, 0.2679], ["In", "1a", 0, 0, 0], ["Sb", "1b", 0.5, 0.5, 0], ["Sb", "2g", 0, 0.5, 0.6184]], "relaxed_in": "r²SCAN", "before_relaxation": {"source": "a guess, made by putting other elements into a structure that a learned potential had relaxed, and scaling its cell", "space_group": "P-4m2", "cell": {"a": 3.916, "c": 8.458}, "sites": [["Ti", "2g", 0, 0.5, 0.26], ["In", "1a", 0, 0, 0], ["Sb", "1b", 0.5, 0.5, 0], ["Sb", "2g", 0, 0.5, 0.6176]]}}, "notes_on_the_results": {"notes": ["Only some starts reach its moments, and DFT often gives such a metal moments that the real one lacks, so this one's may not be real.", "Its electrons could fill whole bands, but these overlap the next by at least 0.81 eV."]}, "run_times": {"relaxation_and_ground_state": ["The learned potential PET-MAD, first guess at the structure, which DFT may not use (6 atoms): 13 s on 4 vCPUs (AMD EPYC).", "r²SCAN single point, 15 runs: from 6 s (6 atoms, 294 k-points, light settings) to 23 s (12 atoms, 150 k-points, spin-polarised, light settings) on 4 vCPUs (AMD EPYC), summing to 3.1 min.", "r²SCAN single point, 2 runs (12 atoms, spin-polarised): 16 s (384 k-points) and 17 s (192 k-points, light settings) on 16 vCPUs (AMD EPYC).", "r²SCAN relaxation, 2 runs (6 atoms, 294 k-points): 15 s (5 steps) and 15 s (4 steps) on 4 vCPUs (AMD EPYC).", "r²SCAN relaxation, 2 runs (5 steps): 7 s (6 atoms, 648 k-points) and 18 s (12 atoms, 150 k-points, spin-polarised) on 16 vCPUs (AMD EPYC).", "r²SCAN single point with band energies (12 atoms, 384 k-points, bands at 180 k-points, spin-polarised): 37 s on 16 vCPUs (AMD EPYC).", "r²SCAN single point with density of states (12 atoms, 90 k-points, 720-point k-mesh for the density of states, spin-polarised): 26 s on 16 vCPUs (AMD EPYC).", "r²SCAN+SOC single point with density of states (12 atoms, 90 k-points, 720-point k-mesh for the density of states): 61 s on 16 vCPUs (AMD EPYC).", "Together these used 64 vCPU-minutes."]}}